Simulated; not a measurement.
{"material": "amorphous SiO₂/largely crystalline HfO₂ with an oxide layer of 50% Ce and 50% Gd", "family": "dipole layers between amorphous silica and largely crystalline hafnia", "design": {"dopant": "Ce", "codopant": "Gd", "share": 50}, "added_cations_1e14_per_cm2": {"Ce": 3.63, "Gd": 3.63}, "method": "Learned potentials made this structure. NEP89 quenched the two films, and PET-MAD relaxed them, and then, with every mass set to 25 u, melted the middle of the stack at 5000 K, held it at 3200 K for 4.5 ps, cooled it to 1400 K in 9 ps and then to 100 K, and relaxed it. r²SCAN in VASP at 420 eV (PAW, Γ point, dipole correction) then relaxed it for up to 12 steps, towards 0.12 eV/Å. Atoms tagged 0 stayed where the potentials put them, and those tagged 2 moved as one body. A threshold shift is the vacuum step of a blank, which is the same stack with a layer of HfO₂, less this stack's. The learned potential is poor for open 4f shells, so it melted Y in place of Gd, and only the DFT relaxation tells the two apart. There Gd is trivalent, with its 4f electrons held in the core, so their levels are left out of the gap. Our DFT code has no PAW file of Eu, Gd or Yb with 4f in the core, so VASP calculated these cells. The undoped ones are our DFT code's.", "check_against_measurements": "This method missed its check: for six elements, differences between mean shifts were 0.32 V off, where 0.25 was allowed and predicting no change gives 0.44. That supports a large change's direction, and not its size. The other quantities are unchecked. No measured shift was compared for Ce. Measured with Gd alone, in other stacks: about −0.35 V from a cap of unknown dose, though +0.11 V without the gate's silicon overlayer (Caraveo-Frescas et al., Applied Physics Letters, 2012).", "limits": "There is no silicon channel, gate metal or fixed charge, and the layer was put at the interface by hand. The potentials have no explicit long-range electrostatics. PET-MAD's energies favour large dipoles more than r²SCAN's do, so it probably exaggerates differences between layers. The slab's free faces can set its gap. The melt's height is fixed by an assumed volume for each oxide, which the added thickness mostly repeats.", "note": "This is one small glass. Its step scatters from glass to glass by 0.6 to 1.2 V, depending on the layer, so only the mean of many is a prediction. A state's shares are of its weight inside VASP's PAW spheres, and another division would give other shares.", "zero_of_the_shifts": "The blank only adds HfO₂ to HfO₂, which should shift nothing, yet its vacuum step lies 0.26 ± 0.05 V from that of the stack with no layer, for an unknown cause. So the zero of these shifts is unsure by about that much, and those from the blank were mostly more negative than the measured ones.", "threshold_shift_of_all_cells_V": {"mean": -0.372, "standard_error": 0.061, "cells": 125, "mean_from_the_stack_with_no_layer": -0.116}, "r2SCAN": {"vacuum_step_hafnia_less_silica_eV": -0.781, "slab_gap_eV": 1.797, "highest_filled_state_shares": {"O": 0.94, "Si": 0.0, "Hf": 0.05, "Ce": 0.01, "Gd": 0.0}, "lowest_empty_state_shares": {"O": 0.0, "Si": 0.0, "Hf": 0.0, "Ce": 1.0, "Gd": 0.0}, "threshold_shift_V": -0.495, "largest_force_left_eV_per_angstrom": 0.194, "dopants": {"Ce": {"effective_coordination_number": 5.05, "oxygen_bond_angstrom": 2.248, "share_of_its_oxygens_on_Si": 0.0, "share_of_its_oxygens_on_Hf": 0.89}, "Gd": {"effective_coordination_number": 5.5, "oxygen_bond_angstrom": 2.31, "share_of_its_oxygens_on_Si": 0.39, "share_of_its_oxygens_on_Hf": 0.5}}, "Si_O_Si_bridges": 45, "oxygens_on_one_Si": 6, "O_O_bonds": 0}, "structure_from_the_learned_potentials": {"cell_angstrom": [10.5, 10.5, 29.0], "elements": "O O O O O O Si O Si Si Si O O O O O Si Si Si O O O O O O Si Si Si O O O Si O O O O Si O O O O Si O O O O Si Si O O Si Si O O Si O O O O O Si Si Si Si O O O Si O O O Si O O Hf O O Hf Hf Hf O O O Hf O O O O Hf O O O Hf O O Hf O O O O Hf O Hf O O Hf O O O O O O Hf Hf Hf O Hf Hf O O O Hf Hf O Hf O O O Hf O Hf O O O O O O O O Hf Hf O O Hf O O O O Ce Gd Ce Ce O Gd Ce Gd Gd O O O O O O O O O", "tags": "0100011001001011101011011001110111101000011011110111000011000001101010102222111211211221221221212221112212222111221111111222111212112121212222111111111111111111111111", "positions_angstrom": [[2.609, 7.785, 8.115], [6.851, 5.189, 11.569], [5.663, 5.964, 8.331], [4.306, 8.141, 6.166], [8.296, 1.01, 6.003], [7.262, 7.842, 11.878], [9.372, 2.451, 11.094], [8.242, 5.737, 7.326], [5.286, 4.387, 8.265], [10.454, 5.798, 12.791], [10.488, 8.053, 6.28], [6.395, 3.799, 7.256], [2.865, 2.791, 11.559], [2.153, 3.563, 5.546], [5.566, 3.782, 9.716], [1.233, 9.837, 9.271], [2.405, 4.376, 11.471], [8.825, 5.439, 5.84], [1.273, 8.237, 8.952], [3.838, 4.085, 7.603], [4.632, 1.244, 10.041], [3.519, 5.294, 12.114], [0.274, 1.742, 5.836], [7.78, 2.761, 10.922], [5.04, 8.92, 12.502], [6.728, 1.001, 6.333], [0.624, 3.317, 6.08], [3.724, 9.72, 13.037], [7.8, 6.776, 9.607], [9.794, 0.955, 10.537], [6.477, 1.127, 7.961], [5.636, 0.279, 9.158], [0.972, 4.549, 12.33], [6.443, 9.93, 10.319], [5.436, 2.9, 12.05], [6.797, 8.0, 7.35], [0.926, 3.455, 9.191], [1.538, 8.068, 5.762], [9.853, 0.628, 8.031], [2.889, 5.972, 6.091], [6.051, 10.086, 5.909], [1.06, 8.338, 11.958], [1.393, 1.894, 9.245], [4.785, 4.361, 5.186], [3.994, 0.759, 12.593], [1.97, 4.491, 9.879], [4.227, 1.911, 11.502], [0.334, 0.666, 9.299], [9.567, 6.902, 5.542], [10.076, 3.53, 10.109], [6.5, 9.291, 11.848], [7.807, 6.488, 11.196], [9.976, 4.324, 5.511], [4.895, 9.647, 8.231], [7.15, 6.618, 8.144], [6.222, 2.207, 5.349], [10.307, 9.28, 12.232], [0.915, 7.086, 12.993], [7.487, 4.775, 5.077], [0.604, 3.731, 7.635], [3.409, 4.463, 6.069], [5.507, 8.925, 6.912], [6.265, 3.812, 5.635], [6.463, 3.69, 11.061], [1.164, 7.643, 10.454], [0.049, 7.833, 7.932], [9.775, 2.331, 12.668], [2.859, 7.511, 6.531], [9.305, 6.127, 11.682], [9.984, 9.557, 5.931], [7.214, 10.333, 12.844], [9.77, 0.587, 6.424], [8.907, 3.515, 21.909], [1.914, 8.766, 21.916], [7.157, 10.18, 22.394], [3.657, 1.12, 23.923], [2.099, 6.461, 19.202], [3.317, 2.974, 16.292], [8.711, 2.768, 19.823], [5.409, 2.267, 23.497], [1.264, 0.582, 17.862], [4.894, 3.256, 17.796], [3.663, 8.811, 23.874], [2.228, 10.337, 16.197], [3.959, 0.967, 16.786], [1.91, 6.044, 22.106], [7.16, 6.37, 23.918], [0.41, 9.849, 15.418], [7.159, 4.929, 22.393], [1.91, 3.516, 21.912], [4.06, 6.432, 15.982], [5.412, 3.513, 21.91], [3.658, 10.179, 22.398], [7.456, 7.746, 19.486], [8.909, 8.764, 21.912], [2.425, 6.504, 17.163], [0.161, 6.37, 23.92], [5.408, 0.792, 22.108], [7.16, 1.121, 23.919], [0.424, 10.058, 20.288], [5.953, 6.723, 16.818], [9.143, 2.609, 15.565], [8.908, 2.267, 23.494], [3.66, 3.562, 23.868], [8.237, 6.695, 16.942], [1.911, 7.515, 23.498], [1.91, 0.794, 22.108], [0.159, 1.122, 23.921], [3.661, 6.368, 23.919], [10.24, 7.74, 19.582], [6.4, 5.351, 15.301], [3.738, 4.711, 20.288], [0.159, 10.181, 22.397], [3.66, 4.929, 22.392], [8.886, 9.391, 19.622], [3.599, 9.718, 14.661], [5.53, 8.69, 19.671], [1.823, 4.385, 19.653], [3.594, 1.803, 19.57], [7.058, 10.054, 20.341], [8.312, 10.224, 15.302], [5.41, 7.516, 23.494], [1.909, 2.267, 23.496], [0.158, 8.812, 23.872], [1.714, 8.352, 19.662], [0.631, 2.634, 19.693], [6.623, 2.392, 19.597], [8.909, 0.791, 22.106], [1.772, 1.072, 19.678], [5.408, 8.764, 21.909], [5.244, 1.294, 18.437], [3.486, 9.564, 20.148], [5.41, 6.041, 22.104], [0.024, 5.018, 20.283], [7.157, 8.813, 23.869], [7.342, 4.776, 20.349], [7.159, 3.564, 23.87], [0.642, 6.741, 16.418], [0.156, 3.563, 23.867], [0.159, 4.931, 22.394], [8.91, 7.516, 23.497], [8.91, 6.043, 22.106], [1.768, 1.773, 15.534], [5.556, 4.154, 19.551], [2.259, 8.58, 17.655], [9.175, 9.25, 17.643], [6.41, 8.323, 15.674], [4.94, 3.169, 15.134], [8.753, 6.058, 19.05], [9.552, 0.85, 16.892], [6.141, 10.288, 15.554], [9.519, 7.982, 15.886], [2.3, 4.365, 17.684], [9.274, 0.211, 13.361], [7.11, 3.608, 16.29], [4.386, 5.062, 14.132], [0.412, 3.402, 14.451], [6.506, 5.153, 18.025], [5.663, 9.86, 18.07], [2.492, 4.285, 14.956], [9.844, 5.313, 14.178], [6.801, 1.482, 16.878], [2.439, 9.115, 12.295], [8.982, 0.972, 19.061], [8.834, 3.812, 18.215], [4.882, 7.222, 18.507]]}, "structure_after_r2SCAN": {"cell_angstrom": [10.5, 10.5, 29.0], "elements": "O O O O O O Si O Si Si Si O O O O O Si Si Si O O O O O O Si Si Si O O O Si O O O O Si O O O O Si O O O O Si Si O O Si Si O O Si O O O O O Si Si Si Si O O O Si O O O Si O O Hf O O Hf Hf Hf O O O Hf O O O O Hf O O O Hf O O Hf O O O O Hf O Hf O O Hf O O O O O O Hf Hf Hf O Hf Hf O O O Hf Hf O Hf O O O Hf O Hf O O O O O O O O Hf Hf O O Hf O O O O Ce Gd Ce Ce O Gd Ce Gd Gd O O O O O O O O O", "tags": "0100011001001011101011011001110111101000011011110111000011000001101010102222111211211221221221212221112212222111221111111222111212112121212222111111111111111111111111", "positions_angstrom": [[2.609, 7.785, 8.115], [6.826, 5.117, 11.559], [5.663, 5.964, 8.331], [4.306, 8.141, 6.166], [8.296, 1.01, 6.003], [7.396, 7.775, 11.849], [9.397, 2.517, 10.983], [8.242, 5.737, 7.326], [5.286, 4.387, 8.265], [10.515, 5.61, 12.684], [10.488, 8.053, 6.28], [6.395, 3.799, 7.256], [2.95, 2.689, 11.506], [2.153, 3.563, 5.546], [5.521, 3.731, 9.698], [1.206, 9.794, 9.312], [2.566, 4.297, 11.377], [8.825, 5.439, 5.84], [1.27, 8.203, 8.955], [3.838, 4.085, 7.603], [4.741, 1.121, 10.073], [3.734, 5.173, 11.957], [0.274, 1.742, 5.836], [7.796, 2.748, 10.791], [5.039, 8.786, 11.95], [6.728, 1.001, 6.333], [0.624, 3.317, 6.08], [3.85, 9.479, 12.802], [7.806, 6.709, 9.603], [9.783, 0.98, 10.512], [6.477, 1.127, 7.961], [5.728, 0.223, 9.134], [1.153, 4.507, 12.234], [6.698, 9.88, 10.161], [5.505, 2.777, 12.029], [6.797, 8.0, 7.35], [0.988, 3.432, 9.157], [1.538, 8.068, 5.762], [9.853, 0.628, 8.031], [2.889, 5.972, 6.091], [6.051, 10.086, 5.909], [1.041, 8.259, 11.904], [1.406, 1.857, 9.234], [4.785, 4.361, 5.186], [3.987, 0.592, 12.558], [2.093, 4.418, 9.805], [4.274, 1.765, 11.5], [0.333, 0.638, 9.298], [9.567, 6.902, 5.542], [10.114, 3.58, 10.014], [6.582, 9.184, 11.655], [7.84, 6.378, 11.177], [9.976, 4.324, 5.511], [4.895, 9.647, 8.231], [7.15, 6.618, 8.144], [6.222, 2.207, 5.349], [10.358, 9.291, 12.08], [0.772, 7.027, 12.965], [7.487, 4.775, 5.077], [0.604, 3.731, 7.635], [3.409, 4.463, 6.069], [5.507, 8.925, 6.912], [6.265, 3.812, 5.635], [6.465, 3.628, 10.996], [1.152, 7.527, 10.42], [0.049, 7.833, 7.932], [9.838, 2.473, 12.521], [2.859, 7.511, 6.531], [9.316, 5.908, 11.627], [9.984, 9.557, 5.931], [7.107, 10.211, 12.789], [9.77, 0.587, 6.424], [9.283, 2.73, 21.453], [2.29, 7.981, 21.46], [7.534, 9.394, 21.938], [4.034, 0.335, 23.467], [2.446, 5.884, 18.815], [3.66, 2.299, 16.024], [9.087, 2.146, 19.343], [5.785, 1.482, 23.041], [1.811, -0.472, 17.797], [5.224, 2.533, 17.507], [4.039, 8.026, 23.418], [2.706, 9.617, 16.01], [4.324, 0.339, 16.512], [2.286, 5.259, 21.65], [7.536, 5.585, 23.462], [0.913, 9.106, 15.295], [7.535, 4.144, 21.937], [2.286, 2.731, 21.456], [4.523, 5.779, 15.604], [5.788, 2.728, 21.454], [4.035, 9.394, 21.941], [7.818, 7.084, 19.057], [9.285, 7.979, 21.456], [2.918, 5.855, 16.796], [0.537, 5.585, 23.464], [5.784, 0.007, 21.652], [7.536, 0.336, 23.463], [0.754, 9.386, 19.923], [6.432, 6.05, 16.42], [9.459, 1.839, 15.064], [9.284, 1.482, 23.038], [4.037, 2.777, 23.412], [8.65, 6.071, 16.605], [2.288, 6.73, 23.042], [2.286, 0.009, 21.652], [0.535, 0.337, 23.465], [4.037, 5.583, 23.463], [10.618, 7.126, 19.032], [6.834, 4.691, 14.923], [4.113, 4.009, 19.856], [0.535, 9.396, 21.941], [4.036, 4.144, 21.936], [9.254, 8.771, 19.182], [4.006, 9.208, 14.388], [5.902, 7.949, 19.246], [2.214, 3.812, 19.221], [4.064, 1.047, 19.311], [7.385, 9.389, 19.862], [8.741, 9.615, 14.918], [5.786, 6.731, 23.038], [2.286, 1.482, 23.04], [0.535, 8.027, 23.416], [2.079, 7.833, 19.124], [1.159, 2.013, 19.058], [7.054, 1.725, 19.149], [9.285, 0.006, 21.65], [2.221, 0.457, 19.467], [5.784, 7.979, 21.453], [5.657, 0.558, 18.129], [3.889, 8.851, 19.744], [5.786, 5.256, 21.648], [0.349, 4.281, 19.828], [7.533, 8.028, 23.413], [7.757, 4.052, 19.899], [7.536, 2.778, 23.414], [1.134, 6.052, 16.053], [0.532, 2.778, 23.411], [0.535, 4.146, 21.938], [9.286, 6.731, 23.041], [9.286, 5.258, 21.65], [1.938, 1.163, 15.61], [5.938, 3.461, 19.167], [2.879, 7.866, 17.168], [9.481, 8.674, 17.231], [6.844, 7.62, 15.237], [5.343, 2.499, 14.91], [9.168, 5.428, 18.645], [10.185, 0.243, 16.524], [6.56, 9.597, 15.267], [9.984, 7.388, 15.496], [2.751, 3.756, 17.3], [9.233, 0.269, 13.125], [7.373, 2.905, 15.972], [4.793, 4.434, 13.822], [0.655, 3.144, 14.339], [6.866, 4.423, 17.599], [5.971, 9.117, 17.622], [2.886, 3.557, 14.6], [9.984, 5.066, 14.086], [7.112, 0.777, 16.541], [2.461, 8.942, 12.228], [9.42, 0.341, 18.68], [9.229, 3.104, 17.68], [5.282, 6.47, 18.1]]}, "run_times": ["melt and quench of 2 cells with the learned potential PET-MAD, 64 runs (166 atoms): 2,301 to 6,951 s each on 4 vCPUs (AMD EPYC, Intel Xeon).", "r²SCAN relaxation in VASP, 128 runs (166 atoms): 1,410 to 22,341 s each on 16 vCPUs (AMD EPYC, Intel Xeon).", "HSE06 single point in VASP, 4 runs (166 atoms): 1,555 to 2,785 s each on 16 vCPUs (AMD EPYC, Intel Xeon)."]}